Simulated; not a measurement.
{"formula": "BaSbO(BO3)", "space_group": "Pnma", "property": "point defect", "of": {"defect": "O vacancy", "site": ["O", "4c", 0.4132, 0.25, 0.5802]}, "method": {"name": "DD-RSH-CAM supercell at one k-point, with the atoms held where r²SCAN left them after a search in PBEsol, and corrected for its size", "program": "VASP 6.6.1, with our DFT code for the band gap and the permittivities, and pydefect 0.10.1 for the correction", "known_error": "Seven anion vacancies' levels were 0.2 eV from measured ones on average."}, "notes": ["Only the nearest neighbours are listed, so longer bonds may be left out.", "In our tests on nine oxides of Zn, Cd or main-group metals, DD-RSH-CAM's gap was always wider than the measured one, by 0.7 eV on average. So this gap may be too wide, and levels may lie nearer one edge or both than is given.", "The remaining notes are on the crystal's structure and ground state.", "The gap in r²SCAN is typically 20 to 30% too narrow, by our tests."], "caution": "Some of these results are doubtful; see the notes after them.", "structure": {"cell": {"a": 8.662, "b": 5.076, "c": 9.824}, "sites": [["Ba", "4c", 0.0063, 0.25, 0.1883], ["Sb", "4c", 0.1964, 0.25, 0.5523], ["B", "4c", 0.298, 0.25, 0.9511], ["O", "4c", 0.3036, 0.25, 0.0908], ["O", "4c", 0.4132, 0.25, 0.5802], ["O", "8d", 0.2061, 0.5101, 0.3856]], "relaxed_in": "r²SCAN", "starting_structure": "a guess, made by putting other elements into another crystal's structure, and relaxing or resizing it with learned potentials"}, "values": {"host_band_gap_eV": 6.09, "stable_charges": [2, 0], "further_charges_may_be_stable": true, "transition_levels": [{"charges": "+2/0", "above_valence_band_eV": 3.43, "below_conduction_band_eV": 2.66}]}, "ground_state": {"method": "r²SCAN", "program": "our DFT code", "energy_above_hull_meV_per_atom": 0, "magnetic_order": "none"}, "notes_on_the_results": {"notes": ["Charges from +2 to 0 were calculated, in a supercell of 56 atoms whose images lie 10.0 Å apart. There, at one mean-value k-point, away from Γ, VASP relaxed eight defect structures with PBEsol, and then, with r²SCAN, the best at each charge that the defect held. A relaxation stops, often at its first step in the second functional, once it is predicted to gain under 4 meV more in the first or 8 meV in the second, and that gain is counted. One that runs out of steps may have up to 50 meV left. The size correction (after Kumagai and Oba) uses a static permittivity of 7 to over 200 by axis. Of three sites it is on the one that is lowest at a charge of +2, by 1.27 and 1.35 eV in PBEsol. Its other charges were started only there, and on another site its levels may differ.", "VASP then ran DD-RSH-CAM on three of the defect's structures and on the perfect cell, with the atoms held. Those are the states that were stable in r²SCAN or might become so, and the hybrid hasn't tested any other charge. The valence-band top is the perfect cell's highest level, moved by r²SCAN's step from its k-point to the true top, and the gap of 6.1 eV is DD-RSH-CAM's by our DFT code. These values leave out spin–orbit coupling, which narrows the ground state's gap by 0.02 eV. DD-RSH-CAM's share of exact exchange falls from 100% at short range to 28% at long range, which is the inverse of the crystal's electronic permittivity, and is half way between at 0.4 Å.", "As the Fermi level rises through the gap, the defect's charge goes from +2 to 0. (+2/0) lies 3.43 eV above the valence-band top and 2.66 eV below the conduction-band bottom. It takes more than one electron at once (negative U), and there the charge +1 lies 0.30 eV higher. No negative state was found to be stable in the gap.", "Counting from the valence-band top, the study from r²SCAN's energies, in HSE06's gap of 4.8 eV, has (+2/0) at 2.45 eV. That puts (+2/0) 2.38 eV below HSE06's conduction-band bottom.", "At a charge of +2, one O atom nearby moves 1.7 Å, to lie between two empty sites, and then has 1 B at 1.40 Å and 1 Sb at 1.96 Å. At a charge of 0, its nearest Sb (at first 1.90 Å away) moves about 0.15 Å inwards.", "At a charge of +2, DD-RSH-CAM leaves a force of 2.7 eV/Å, net of any in the perfect cell, on an atom, so that state might gain up to some tenths of an eV by relaxing.", "No run was made at a negative charge, since the search stops where PBEsol shows no level of the defect's own for more electrons, so such a state isn't ruled out."]}, "run_times": {"this_property": ["Our DFT code, r²SCAN DFPT permittivity and Born charges with their ground state (28 atoms, 24 k-points, further k-points of its own for the field's response): 21 s on 16 vCPUs (AMD EPYC).", "Our DFT code, RPA@r²SCAN dielectric matrix at one q-point with its ground state (28 atoms, 2 k-points, 1,802 empty bands, 150 eV screening cutoff): 92 s on 16 vCPUs (Intel Xeon).", "Our DFT code, DD-RSH-CAM single point (28 atoms, 18 k-points): 2.4 min on 16 vCPUs (Intel Xeon).", "Our DFT code, DD-RSH-CAM's screened stand-in single point with band energies (28 atoms, 18 k-points, bands at 3 k-points): 4.2 min on 16 vCPUs (Intel Xeon).", "Our DFT code, r²SCAN single point (28 atoms, 24 k-points): 21 s on 4 vCPUs (Intel Xeon).", "Our DFT code, HSE06 single point with band energies (28 atoms, 18 k-points, bands at 3 k-points): 99 s on 16 vCPUs (Intel Xeon).", "Our DFT code, r²SCAN single point with band energies (28 atoms, 54 k-points, bands at 4 k-points): 33 s on 4 vCPUs (Intel Xeon).", "Our DFT code, r²SCAN DFPT Γ-point phonons, permittivity and Born charges with their ground state (28 atoms, 24 k-points, further k-points of its own for the field's response): 96 s on 16 vCPUs (Intel Xeon).", "pydefect, finite-size charge corrections, 10 runs: 3 to 5 s each on 4 vCPUs, summing to 36 s.", "Its runs, timed or not, include those on the perfect crystal, and the semilocal search for the defect's structures."]}}